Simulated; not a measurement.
{"formula": "Sr2Zn2O2SeS", "space_group": "P3m1", "property": "point defect", "of": {"defect": "O vacancy", "site": ["O", "1c", "2/3", "1/3", 0.9369]}, "method": {"name": "HSE06 supercell at one k-point, with the atoms held where r²SCAN left them after a search in PBEsol, and corrected for its size", "program": "VASP 6.6.1, with our DFT code for the band gap and the permittivities, and pydefect 0.10.1 for the correction", "known_error": "Seven anion vacancies' levels were 0.5 eV from measured ones on average."}, "notes": ["The remaining notes are on the crystal's structure and ground state.", "The gap in r²SCAN is typically 20 to 30% too narrow, by our tests."], "caution": "Some of these results are doubtful; see the notes after them.", "values": {"host_band_gap_eV": 3.1, "stable_charges": [2, 1, 0], "further_charges_may_be_stable": true, "transition_levels": [{"charges": "+2/+1", "above_valence_band_eV": 1.25, "below_conduction_band_eV": 1.85}, {"charges": "+1/0", "above_valence_band_eV": 1.63, "below_conduction_band_eV": 1.47}]}, "structure": {"cell": {"a": 3.968, "c": 11.684}, "sites": [["Sr", "1a", 0, 0, 0], ["Sr", "1b", "1/3", "2/3", 0.4887], ["Zn", "1c", "2/3", "1/3", 0.2643], ["Zn", "1c", "2/3", "1/3", 0.7754], ["O", "1c", "2/3", "1/3", 0.4257], ["O", "1c", "2/3", "1/3", 0.9369], ["Se", "1a", 0, 0, 0.6931], ["S", "1b", "1/3", "2/3", 0.1945]], "relaxed_in": "r²SCAN", "starting_structure": "a calculated one from the Open Quantum Materials Database"}, "ground_state": {"method": "r²SCAN", "program": "our DFT code", "energy_above_hull_meV_per_atom": 3, "magnetic_order": "none"}, "notes_on_the_results": {"notes": ["Charges from +2 to 0 were calculated, in a supercell of 56 atoms whose images lie 10.5 Å apart. There, at one mean-value k-point, away from Γ, VASP relaxed six defect structures with PBEsol, and then, with r²SCAN, the best at each charge that the defect held. A relaxation stops, often at its first step in the second functional, once it is predicted to gain under 4 meV more in the first or 8 meV in the second, and that gain is counted. One that runs out of steps may have up to 50 meV left. The size correction (after Kumagai and Oba) uses a static permittivity of 9.2 to 10.9 by axis. Of two sites it is on the one that is lowest at a charge of +2, by 0.07 eV in PBEsol. Its other charges were started only there, and on another site its levels may differ.", "VASP then ran HSE06 on three of the defect's structures and on the perfect cell, with the atoms held. Those are the states that were stable in r²SCAN or might become so, and the hybrid hasn't tested any other charge. The valence-band top is the perfect cell's highest level, moved by r²SCAN's step from its k-point to the true top, and the gap of 3.1 eV is HSE06's by our DFT code.", "As the Fermi level rises through the gap, the defect's charge goes from +2 to +1, then 0. (+2/+1) lies 1.25 eV above the valence-band top and 1.85 eV below the conduction-band bottom. (+1/0) lies 1.63 eV above the valence-band top and 1.47 eV below the conduction-band bottom. No negative state was found to be stable in the gap.", "Counting from the valence-band top, the study from r²SCAN's energies, in the same gap, has (+2/+1) at 1.15 eV; (+1/0) at 1.56 eV.", "At a charge of +2, its nearest Zn (at first 1.89 Å away) moves about 0.65 Å outwards. At a charge of +1, with one unpaired electron and 38% of the atoms' spin on one Zn, its nearest Zn (at first 1.89 Å away) moves about 0.05 Å inwards. At a charge of 0, its nearest Zn (at first 1.89 Å away) moves about 0.45 Å inwards.", "No run was made at a negative charge, since the search stops where PBEsol shows no level of the defect's own for more electrons, so such a state isn't ruled out.", "HSE06 often makes so wide a gap too narrow, by a few tenths of an eV or, in the widest, by over 2 eV, so levels may lie further from one edge or both than is given, and one just inside the true gap may be missed."]}, "run_times": {"this_property": ["Our DFT code, r²SCAN single point (8 atoms, 72 k-points): 7 s on 4 vCPUs (AMD EPYC).", "Our DFT code, HSE06 single point (8 atoms, 72 k-points): 36 s on 16 vCPUs (AMD EPYC).", "Our DFT code, r²SCAN single point with band energies (8 atoms, 144 k-points, bands at 4 k-points): 7 s on 4 vCPUs (AMD EPYC).", "Our DFT code, r²SCAN DFPT Γ-point phonons, permittivity and Born charges with their ground state (8 atoms, 144 k-points, further k-points of its own for the field's response): 40 s on 16 vCPUs (AMD EPYC).", "pydefect, finite-size charge corrections, 9 runs: 2 to 3 s each on 4 vCPUs (AMD EPYC), summing to 19 s.", "Its runs, timed or not, include those on the perfect crystal, and the semilocal search for the defect's structures."]}}